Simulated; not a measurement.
{"formula": "YbCu5", "space_group": "P6/mmm", "property": "relaxed structure and formation energy", "method": {"name": "r²SCAN", "program": "dft", "known_error": "On alloys and other crystals with few anions or none in our tests, it missed measured formation enthalpies by 0.05 eV per atom and volumes by 1.5% on average. Its competing phases and elements may have used any of our builds. Put on one zero, their energies agreed within 0.13 meV per atom in nine of ten, but about one magnetic run in fifty ended in another state."}, "notes": ["A learned potential took the relaxation's first steps, and DFT finished it. No distortion of lower symmetry was looked for, except any that an order of spins or orbitals brings, so the crystal may be unstable against one.", "The values with spin–orbit coupling rest on a further run, with no atom moved. All the others leave it out.", "The hull is built from a list of measured and predicted phases of these elements, in the same method. Most of those were relaxed by a learned potential and then loosely by DFT, which in a few left the potential's cell as it was.", "In our tests the cohesive energies of 22 transition metals missed by 0.4 eV per atom on average, and a compound carries its elements' errors in proportion.", "The states at the Fermi level are averaged over about 0.1 eV.", "A label such as Cu1 counts that element's sites, in the structure's order.", "The formation energy is relative to fcc Yb and fcc Cu.", "r²SCAN binds trivalent Yb too weakly, by about 0.6 eV for each Yb atom beyond its usual error, and divalent YbCl₂ by 0.4, in our tests against measurement. It also puts Yb's filled 4f levels too high, which narrows the gap of a compound of divalent Yb or closes it."], "caution": "Some of these results are doubtful; see the notes after them.", "structure": {"cell": {"a": 4.999, "c": 4.011}, "sites": [["Yb", "1a", 0, 0, 0], ["Cu", "2c", "1/3", "2/3", 0], ["Cu", "3g", 0.5, 0, 0.5]], "relaxed_in": "r²SCAN", "before_relaxation": {"source": "a calculated one from the Alexandria database", "space_group": "P6/mmm", "cell": {"a": 4.995, "c": 4.088}, "sites": [["Yb", "1a", 0, 0, 0], ["Cu", "2c", "1/3", "2/3", 0], ["Cu", "3g", 0.5, 0, 0.5]]}}, "values": {"formation_energy_eV_per_atom": -0.168, "energy_above_hull_meV_per_atom": 0, "cohesive_energy_eV_per_atom": 3.75, "band_gap_eV": 0.0, "states_at_fermi_level_per_eV_per_atom": 0.64, "unenhanced_sommerfeld_coefficient_mJ_per_K2_per_mol_of_atoms": 1.5, "density_g_per_cm3": 9.39, "volume_Å3_per_atom": 14.47, "magnetic_order": "none", "formation_energy_with_spin_orbit_eV_per_atom": -0.176, "band_gap_with_spin_orbit_eV": 0.0, "states_at_fermi_level_with_spin_orbit_per_eV_per_atom": 1.14, "dimensions_of_bonding": 3, "is_polar": false, "nearest_neighbours_Å": {"Cu–Cu": 2.47, "Yb–Cu": 2.89}, "neighbours": {"Yb": "18 Cu (6 at 2.89 and 12 at 3.20 Å)", "Cu1": "9 Cu (6 at 2.47 and 3 at 2.89 Å) and 3 Yb at 2.89 Å", "Cu2": "8 Cu (4 at 2.47 and 4 at 2.50 Å) and 4 Yb at 3.20 Å [icosahedron]"}, "lowest_mixture_of_other_formulas": [{"formula": "YbCu6", "space_group": "Pnma", "share_of_atoms": 0.7, "formation_energy_eV_per_atom": -0.111, "structure_is_by_analogy": true}, {"formula": "Yb2Cu7", "space_group": "Cmcm", "share_of_atoms": 0.3, "formation_energy_eV_per_atom": -0.171, "structure_is_by_analogy": true}], "energy_above_that_mixture_meV_per_atom": -39}, "measured": ["Measured on YbCu5 (C15b (AuBe5 type), F-43m): Sommerfeld coefficient 91.7 mJ/(K²·mol of atoms).", "Measured: volume 14.83 Å³/atom (diffraction).", "Measured: volume 14.85 Å³/atom (diffraction)."], "notes_on_the_results": {"notes": ["Learned potentials relaxed some other structures of this formula and put them higher, and DFT didn't calculate them, so one may still be lower. The nearest is in space group F-43m, and is estimated to lie about 45 meV per atom higher.", "The relaxed crystal is itself among the listed phases, one from the Materials Project, and the Materials Project or the COD lists a sample in its space group.", "No lower state came from starting with parallel or opposed spins.", "Spin–orbit coupling's change in the states at the Fermi level is so large that it may come from a sharp peak in the density of states, and is then unreliable."]}, "run_times": {"relaxation_and_ground_state": ["The learned potential PET-MAD, first guess at the structure, which DFT may not use (6 atoms): 21 s on 4 vCPUs (AMD EPYC).", "r²SCAN single point, 11 runs: from 7 s (6 atoms, 150 k-points, spin-polarised) to 53 s (12 atoms, 240 k-points, spin-polarised, light settings) on 4 vCPUs (Intel Xeon), summing to 3.0 min.", "r²SCAN relaxation (6 atoms, 640 k-points, 6 steps): 19 s on 4 vCPUs (Intel Xeon).", "r²SCAN single point (6 atoms, 441 k-points, spin-polarised, light settings): 38 s on 4 vCPUs (Intel Xeon).", "r²SCAN single point with band energies (6 atoms, 640 k-points, bands at 209 k-points): 14 s on 4 vCPUs (Intel Xeon).", "r²SCAN single point with density of states (6 atoms, 252 k-points, 2,016-point k-mesh for the density of states): 8 s on 4 vCPUs (Intel Xeon).", "r²SCAN+SOC single point with density of states (6 atoms, 252 k-points, 2,016-point k-mesh for the density of states): 13 s on 16 vCPUs (Intel Xeon).", "Together these used 22 vCPU-minutes."]}}